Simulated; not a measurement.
{"formula": "PbTi2O6", "space_group": "C2/m", "property": "point defect", "of": {"defect": "Ti on Pb's site"}, "method": {"name": "r²SCAN supercell at one k-point, searched from several starting structures in PBEsol, relaxed in VASP, given its energies by single points in our DFT code, corrected for its size, and set against HSE06's band edges", "program": "VASP 6.6.1 for the supercells' structures, with our DFT code for their energies, our DFT code for the band edges and the permittivity, and pydefect 0.10.1 for the correction", "known_error": "This sort of defect wasn't checked systematically, but donors' levels deeper than 0.1 eV were 0.4 eV from measured ones on average, and anion vacancies' 0.6 eV; formation energies were 0.5 eV off for Schottky and Frenkel pairs, nearly all in halides, and a like calculation of neutral oxygen vacancies was 0.8 eV off. All those tests but the oxygen vacancies' had VASP's energies for the supercells, and not our DFT code's. The cells weren't relaxed again in our DFT code, which would usually change the energies only slightly. A capture's relaxation and emission peak are more sensitive to that."}, "notes": ["Charges from +4 to −2 were calculated, in a supercell of 72 atoms whose images lie 9.8 Å apart. There, at one mean-value k-point, away from Γ, VASP relaxed 26 defect structures with PBEsol, and then, with r²SCAN, the best at each charge that the defect held. A relaxation stops, often at its first step in the second functional, once it is predicted to gain under 4 meV more in the first or 8 meV in the second, and that gain is counted. One that runs out of steps may have up to 50 meV left. The size correction (after Kumagai and Oba) uses a static permittivity of 19 to 50 by axis.", "Where Ti has a partly filled d or f shell, its levels are less sure, since r²SCAN misplaces such a shell.", "Each charge's spin was chosen at a k-point that splits degenerate levels, and in PBEsol unless another came close there, so a higher one may be the true one. An electron that might trap itself beside it wasn't sought. This Ti has no valence electron left to give once the defect's charge is 0, so at +4 the further holes are on the host's atoms. Only the nearest neighbours are listed, so longer bonds may be left out.", "The remaining notes are on the crystal's structure and ground state.", "The gap in r²SCAN is typically 20 to 30% too narrow, by our tests."], "caution": "Some of these results are doubtful; see the notes after them.", "structure": {"cell": {"a": 9.827, "b": 3.657, "c": 6.711, "beta": 115.84}, "sites": [["Pb", "2a", 0, 0, 0], ["Ti", "4i", 0.177, 0, 0.6155], ["O", "4i", 0.0156, 0, 0.6932], ["O", "4i", 0.2899, 0, 0.4145], ["O", "4i", 0.3484, 0, 0.8946]], "relaxed_in": "r²SCAN", "starting_structure": "a calculated one, made by putting other elements into a structure from the Materials Project or the Crystallography Open Database and relaxing it with the learned potential PET-OMat"}, "values": {"host_band_gap_eV": 2.22, "stable_charges": [4, 0, -2], "further_charges_may_be_stable": true, "transition_levels": [{"charges": "+4/0", "above_valence_band_eV": null, "below_conduction_band_eV": null}, {"charges": "0/-2", "above_valence_band_eV": 1.86, "below_conduction_band_eV": 0.36}], "formation_energy_with_fermi_level_at_valence_band_top_eV": {"+4": null, "+1": 0.24, "0": 1.16, "-1": 3.52, "-2": 4.88}, "formation_energy_with_fermi_level_in_mid_gap_eV": null, "growth_for_these_energies": {"chemical_potentials_from_elements_at_0_K_eV": {"Ti": -9.86, "Pb": -2.77}, "in_equilibrium_with": ["the phases into which the crystal would decompose, in its place", "solid PbO₂ from the Materials Project", "solid TiO₂ from the Materials Project", "solid PbTi₃O₇ from the Materials Project"]}, "capture_of_a_carrier": {"charge_before": 1, "captures": "electron", "zero_phonon_line_eV": 1.31, "relaxation_energy_eV": null, "mean_phonon_energy_meV": null, "huang_rhys_factor": null, "classical_barrier_to_nonradiative_capture_eV": null, "emission_peak_if_radiative_eV": null, "emission_width_at_300_K_eV": null}}, "ground_state": {"method": "r²SCAN", "program": "our DFT code", "energy_above_hull_meV_per_atom": 17, "magnetic_order": "none"}, "notes_on_the_results": {"notes": ["Aligned by the mean electrostatic potential, HSE06's valence-band top lies 0.57 eV below r²SCAN's, and its conduction-band bottom 0.27 eV above r²SCAN's, whose gap is 1.38 eV with the supercell's settings. These values leave out spin–orbit coupling, which widens the ground state's gap by 0.02 eV. Unless it is said below, a deep level stays put while those edges move, so its depth changes by that edge's shift.", "The formation energies and levels are from single points in our DFT code with r²SCAN, at the same k-point, on the structures that VASP relaxed: the perfect cell's and the defect's at charges of +4, +3, +2, +1, 0, −1 and −2. The elements' energies are our DFT code's too, as the chemical potentials are. The structures, the spins, the orbitals that decide which states count and the relaxation that follows a capture are VASP's. So are r²SCAN's own gap and band edges above.", "The level (+4/0) is where those two charges cross, but the charge +3 may be stable between them, since its electron might trap itself in so polar a crystal, and no distortion that would trap it was calculated. The charge of 0 may not be stable at all, since the state at a charge of +3 may lie lower. The level (0/−2) takes more than one electron at once (negative U), and there the charge −1 lies 0.50 eV higher.", "At a charge of 0, it has 5 O at 1.90 to 2.15 Å, where Pb had 6 O at 2.13 to 2.27 Å (of which 2 O are now 2.69 Å away), and lies 0.6 Å off the site. At a charge of −2, it has 6 O at 1.91 to 2.09 Å, where Pb had 6 O at 2.13 to 2.27 Å. At a charge of +4, it has 5 O at 1.85 to 2.02 Å, where Pb had 6 O at 2.13 to 2.27 Å (of which 2 O are now 3.84 Å away), and lies 0.7 Å off the site, and 2 O atoms have moved 1.2 Å away from the defect's site, and two O have formed a bond of 1.47 Å.", "By these energies the crystal can't form from O₂ at 1000 K and 1 bar (−1.10 eV for O), so, of the growths that its competing phases allow, the one that needs the least of that gas is taken, whether or not it is the best. These energies put the crystal 17 meV per atom above its competing phases of other formulas, which is within the functional's error, so it is taken as level with them, which narrows the chemical potentials' range or fixes them.", "At a charge of +1 the defect can capture an electron from the conduction-band bottom, which frees 1.31 eV. The energy that the atoms then give to phonons is uncertain, since before they move the captured carrier may lie partly in a band, so it isn't given, and nor is what follows from it. Any error in HSE06's gap passes into these energies. This capture is at the level (+1/0), 0.92 eV above the valence-band top and 1.31 eV below the conduction-band bottom. That isn't among the levels above, since the state at a charge of +1 didn't come out stable. In that state, with one unpaired electron and 83% of the atoms' spin on two O, it has 6 O at 1.90 to 2.34 Å, where Pb had 6 O at 2.13 to 2.27 Å (of which 1 O is now 3.37 Å away), and lies 0.6 Å off the site. Transitions within Ti's own d or f shells weren't calculated.", "With the Fermi level at the valence-band top, the formation energy is 0.12 eV at a charge of +2. By these runs that charge is never stable.", "With the Fermi level near enough to the valence-band top its energy is below zero, so it would form until it had pushed the Fermi level back.", "With two or more holes, this defect may have a lower structure than the search found, since the atoms around it can then bond or move in more ways than were tried. So the values that this is likeliest to change aren't given, and the others are for the structures that were found."]}, "run_times": {"this_property": ["Our DFT code, r²SCAN single point, 9 runs: from 9 s (9 atoms, 100 k-points) to 47 s (72 atoms, 1 k-point, spin-polarised, charged cell) on 4 vCPUs (Intel Xeon), summing to 4.1 min.", "Our DFT code, HSE06 single point with band energies (9 atoms, 144 k-points, bands at 1 k-point): 53 s on 16 vCPUs (AMD EPYC).", "Our DFT code, r²SCAN single point with band energies (9 atoms, 225 k-points, bands at 4 k-points): 12 s on 4 vCPUs (AMD EPYC).", "Our DFT code, r²SCAN DFPT Γ-point phonons, permittivity and Born charges with their ground state (9 atoms, 144 k-points, further k-points of its own for the field's response): 31 s on 16 vCPUs (AMD EPYC).", "pydefect, finite-size charge corrections, 30 runs: 2 to 3 s each on 4 vCPUs, summing to 63 s.", "Its runs, timed or not, include those on the perfect crystal, and any on an element, but not those behind its hull of competing phases."]}}